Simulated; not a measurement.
{"material": "amorphous SiO₂/largely crystalline HfO₂ with an oxide layer of 75% Ac and 25% Lu", "family": "dipole layers between amorphous silica and largely crystalline hafnia", "design": {"dopant": "Ac", "codopant": "Lu", "share": 25}, "added_cations_1e14_per_cm2": {"Ac": 5.44, "Lu": 1.81}, "method": "Learned potentials made this structure. NEP89 quenched the two films, and PET-MAD relaxed them, and then, with every mass set to 25 u, melted the middle of the stack at 5000 K, held it at 3200 K for 4.5 ps, cooled it to 1400 K in 9 ps and then to 100 K, and relaxed it. r²SCAN at 500 eV (PAW, Γ point, dipole correction) then relaxed it for up to 12 steps, towards 0.12 eV/Å. Atoms tagged 0 stayed where the potentials put them, and those tagged 2 moved as one body. The undoped stacks' and crystalline oxides' values were calculated beforehand in the DFT code, with the same PAW files. A threshold shift is the vacuum step of a blank, which is the same stack with a layer of HfO₂, less this stack's.", "check_against_measurements": "This method missed its check: for six elements, differences between mean shifts were 0.32 V off, where 0.25 was allowed and predicting no change gives 0.44. That supports a large change's direction, and not its size. The other quantities are unchecked. No measured shift was compared for Ac. No measured shift was compared for Lu.", "limits": "There is no silicon channel, gate metal or fixed charge, and the layer was put at the interface by hand. The potentials have no explicit long-range electrostatics. PET-MAD's energies favour large dipoles more than r²SCAN's do, so it probably exaggerates differences between layers. The slab's free faces can set its gap. The melt's height is fixed by an assumed volume for each oxide, which the added thickness mostly repeats.", "note": "This is one small glass. Its step scatters from glass to glass by 0.6 to 1.2 V, depending on the layer, so only the mean of many is a prediction. A state's shares are as the DFT code divides it among the atoms, and another division would give other shares.", "zero_of_the_shifts": "The blank only adds HfO₂ to HfO₂, which should shift nothing, yet its vacuum step lies 0.26 ± 0.05 V from that of the stack with no layer, for an unknown cause. So the zero of these shifts is unsure by about that much, and those from the blank were mostly more negative than the measured ones.", "threshold_shift_of_all_cells_V": {"mean": -0.499, "standard_error": 0.071, "cells": 128, "mean_from_the_stack_with_no_layer": -0.234}, "r2SCAN": {"vacuum_step_hafnia_less_silica_eV": 0.443, "slab_gap_eV": 3.266, "highest_filled_state_shares": {"O": 0.86, "Si": 0.0, "Hf": 0.02, "Lu": 0.08, "Ac": 0.03}, "lowest_empty_state_shares": {"O": 0.65, "Si": 0.33, "Hf": 0.0, "Lu": 0.01, "Ac": 0.01}, "threshold_shift_V": -0.897, "largest_force_left_eV_per_angstrom": 0.463, "dopants": {"Ac": {"effective_coordination_number": 6.11, "oxygen_bond_angstrom": 2.58, "share_of_its_oxygens_on_Si": 0.5, "share_of_its_oxygens_on_Hf": 0.63}, "Lu": {"effective_coordination_number": 5.15, "oxygen_bond_angstrom": 2.157, "share_of_its_oxygens_on_Si": 0.55, "share_of_its_oxygens_on_Hf": 0.36}}, "Si_O_Si_bridges": 39, "oxygens_on_one_Si": 17, "O_O_bonds": 0}, "structure_from_the_learned_potentials": {"cell_angstrom": [10.5, 10.5, 30.0], "elements": "O O Si Si Si O O O Si O O Si O O Si O Si O Si Si O O O O O Si O Si O O O O Si O Si Si O O Si O O O O Si O O O O O O Si O O Si O O O O O O Si O Si O Si Si O O O Si Si O O O O O O O Hf O O Hf O Hf O Hf Hf O Hf O Hf Hf O O Hf O O O Hf O O O O O O Hf O O Hf O O Hf O O Hf O Hf O Hf O Hf Hf Hf O Hf O Hf O O O Hf O O O O O O O O O Hf O O Hf Lu O O O O Ac Ac Ac O O O O O Ac Lu O Ac Ac O O", "tags": "11100011100110011011101000011110000000100010011110101111001111101011100022111121112122111221121122212221122111211111211112212211121212112211111211111111111111111111", "positions_angstrom": [[6.071, 8.563, 10.216], [9.893, 0.651, 10.688], [1.314, 6.155, 11.483], [5.177, 0.056, 6.931], [10.236, 8.836, 7.317], [8.065, 0.122, 8.63], [3.845, 1.398, 12.973], [1.707, 0.17, 11.984], [6.571, 2.327, 11.093], [1.141, 4.42, 7.711], [4.697, 5.555, 5.751], [2.16, 2.296, 9.214], [7.081, 6.574, 15.531], [2.021, 5.082, 5.346], [1.091, 3.98, 6.144], [9.888, 10.149, 13.173], [2.676, 7.172, 13.98], [6.965, 6.523, 6.894], [9.14, 10.065, 9.74], [4.719, 4.312, 9.444], [1.624, 6.217, 9.834], [5.476, 10.496, 8.494], [8.028, 6.902, 9.262], [4.266, 1.364, 6.532], [8.49, 2.088, 6.902], [3.159, 6.142, 5.876], [2.283, 10.496, 5.561], [5.539, 10.096, 10.066], [0.205, 7.27, 11.823], [3.01, 1.871, 10.503], [3.098, 3.89, 8.949], [9.384, 10.019, 6.521], [2.674, 8.983, 6.074], [4.204, 9.258, 6.652], [2.622, 1.268, 6.544], [8.585, 3.684, 6.558], [8.774, 4.814, 7.738], [2.877, 6.382, 7.464], [3.191, 0.733, 11.625], [6.706, 0.15, 6.325], [2.934, 7.616, 5.193], [1.292, 8.655, 6.906], [10.383, 2.09, 12.764], [8.154, 0.487, 7.052], [1.854, 2.555, 5.966], [8.489, 9.049, 10.797], [0.687, 2.703, 9.529], [7.367, 6.67, 19.491], [7.956, 3.04, 10.875], [9.471, 7.399, 7.124], [6.029, 3.025, 16.294], [7.084, 4.106, 5.967], [4.505, 5.583, 10.342], [8.084, 5.306, 15.772], [6.466, 0.726, 10.789], [2.171, 6.102, 15.044], [10.009, 3.853, 5.712], [5.543, 4.683, 8.114], [2.649, 6.608, 12.389], [0.788, 4.719, 11.817], [7.506, 7.784, 10.529], [7.533, 0.461, 19.104], [0.158, 0.646, 12.142], [2.164, 1.002, 8.104], [4.821, 2.627, 13.516], [2.068, 5.464, 8.527], [4.371, 4.132, 13.424], [4.13, 10.103, 10.933], [5.398, 3.075, 10.228], [8.352, 6.4, 7.757], [6.032, 5.204, 6.641], [10.206, 9.215, 8.898], [9.294, 3.224, 23.163], [1.788, 10.084, 22.544], [7.46, 8.952, 21.135], [4.446, 1.064, 17.956], [7.381, 6.907, 11.835], [5.108, 3.496, 20.08], [3.23, 8.484, 22.993], [2.113, 0.514, 16.719], [7.584, 4.43, 21.215], [10.418, 8.284, 13.478], [9.872, 8.568, 24.807], [5.881, 3.622, 21.986], [1.819, 1.489, 24.469], [3.0, 1.448, 22.806], [7.426, 8.92, 19.026], [4.91, 5.579, 21.943], [9.076, 1.709, 18.023], [4.048, 3.266, 22.959], [8.605, 1.305, 22.958], [0.516, 10.47, 20.856], [1.661, 7.089, 18.907], [6.729, 4.64, 23.703], [5.904, 10.183, 21.847], [5.24, 3.805, 17.44], [9.685, 6.918, 22.922], [7.131, 7.631, 24.734], [5.856, 6.504, 23.782], [2.322, 4.909, 20.801], [9.799, 10.059, 22.668], [1.423, 3.44, 22.669], [1.9, 8.536, 24.623], [6.788, 1.869, 22.256], [6.246, 8.822, 17.359], [0.545, 6.81, 24.383], [1.642, 6.7, 22.684], [2.046, 1.558, 20.975], [5.92, 7.034, 20.793], [2.88, 5.025, 17.431], [1.811, 4.915, 24.692], [5.96, 1.836, 19.051], [5.287, 8.798, 19.941], [9.808, 7.992, 15.269], [2.51, 1.118, 18.501], [9.724, 2.626, 16.38], [8.638, 5.128, 22.924], [7.646, 3.055, 18.922], [0.802, 3.264, 20.582], [6.86, 1.754, 16.86], [0.921, 6.885, 20.727], [2.942, 5.06, 22.983], [0.43, 3.272, 24.363], [3.475, 8.357, 17.131], [8.301, 8.427, 23.329], [9.814, 1.307, 24.651], [3.429, 8.226, 19.143], [10.079, 5.229, 20.834], [10.482, 8.58, 20.52], [7.298, 10.221, 23.327], [3.582, 4.56, 19.199], [9.835, 5.098, 24.704], [4.55, 6.386, 19.203], [5.315, 8.276, 22.545], [7.328, 6.74, 22.355], [2.247, 9.859, 19.421], [3.86, 6.651, 24.044], [4.226, 10.408, 23.231], [9.153, 0.121, 16.525], [8.938, 8.417, 17.948], [8.477, 4.818, 19.374], [2.908, 7.901, 21.118], [5.017, 0.955, 20.616], [0.606, 10.157, 24.257], [9.998, 3.323, 11.083], [1.776, 8.534, 14.032], [6.25, 2.424, 12.723], [9.385, 5.125, 14.867], [5.088, 2.28, 15.111], [4.605, 6.282, 16.472], [4.698, 10.18, 15.913], [0.599, 9.096, 17.185], [0.203, 0.753, 18.879], [7.048, 3.996, 15.46], [10.099, 3.528, 18.936], [9.9, 1.68, 21.265], [2.141, 3.056, 18.949], [5.293, 6.086, 12.454], [7.879, 8.637, 15.972], [6.865, 10.082, 14.796], [8.428, 1.43, 14.668], [0.624, 4.555, 16.439], [4.246, 7.523, 14.25], [8.633, 5.285, 17.336]]}, "structure_after_r2SCAN": {"cell_angstrom": [10.5, 10.5, 30.0], "elements": "O O Si Si Si O O O Si O O Si O O Si O Si O Si Si O O O O O Si O Si O O O O Si O Si Si O O Si O O O O Si O O O O O O Si O O Si O O O O O O Si O Si O Si Si O O O Si Si O O O O O O O Hf O O Hf O Hf O Hf Hf O Hf O Hf Hf O O Hf O O O Hf O O O O O O Hf O O Hf O O Hf O O Hf O Hf O Hf O Hf Hf Hf O Hf O Hf O O O Hf O O O O O O O O O Hf O O Hf Lu O O O O Ac Ac Ac O O O O O Ac Lu O Ac Ac O O", "tags": "11100011100110011011101000011110000000100010011110101111001111101011100022111121112122111221121122212221122111211111211112212211121212112211111211111111111111111111", "positions_angstrom": [[5.967, 8.513, 10.194], [9.796, 0.599, 10.735], [1.073, 5.915, 11.282], [5.177, 0.056, 6.931], [10.236, 8.836, 7.317], [8.065, 0.122, 8.63], [3.434, 1.352, 12.8], [1.51, -0.154, 11.925], [6.322, 2.223, 11.095], [1.141, 4.42, 7.711], [4.697, 5.555, 5.751], [1.9, 2.287, 9.158], [6.384, 5.748, 15.154], [2.021, 5.082, 5.346], [1.091, 3.98, 6.144], [9.564, 9.876, 13.088], [1.975, 6.781, 13.888], [6.965, 6.523, 6.894], [9.112, 10.038, 9.729], [4.714, 4.246, 9.454], [1.578, 6.303, 9.746], [5.476, 10.496, 8.494], [7.948, 6.862, 9.265], [4.266, 1.364, 6.532], [8.49, 2.088, 6.902], [3.159, 6.142, 5.876], [2.283, 10.496, 5.561], [5.412, 10.046, 10.056], [-0.205, 6.824, 11.545], [2.588, 1.848, 10.51], [3.038, 3.973, 9.001], [9.384, 10.019, 6.521], [2.674, 8.983, 6.074], [4.204, 9.258, 6.652], [2.622, 1.268, 6.544], [8.585, 3.684, 6.558], [8.774, 4.814, 7.738], [2.877, 6.382, 7.464], [2.881, 0.612, 11.496], [6.706, 0.15, 6.325], [2.934, 7.616, 5.193], [1.292, 8.655, 6.906], [10.368, 1.869, 12.82], [8.154, 0.487, 7.052], [1.854, 2.555, 5.966], [8.438, 8.989, 10.742], [0.374, 2.576, 9.237], [6.514, 5.703, 19.229], [7.73, 2.92, 10.968], [9.471, 7.399, 7.124], [5.336, 2.264, 16.254], [7.084, 4.106, 5.967], [4.728, 5.406, 10.511], [7.397, 4.51, 15.57], [6.355, 0.598, 10.862], [1.557, 5.606, 14.891], [10.009, 3.853, 5.712], [5.543, 4.683, 8.114], [2.276, 6.333, 12.305], [0.751, 4.389, 11.357], [7.399, 7.753, 10.515], [6.714, -0.541, 18.911], [0.003, 0.393, 12.26], [2.164, 1.002, 8.104], [4.379, 2.492, 13.496], [2.068, 5.464, 8.527], [4.058, 4.045, 13.638], [3.928, 10.104, 10.755], [5.237, 2.821, 10.019], [8.352, 6.4, 7.757], [6.032, 5.204, 6.641], [10.206, 9.215, 8.898], [8.404, 2.214, 22.905], [0.898, 9.074, 22.286], [6.576, 7.922, 20.893], [3.609, 0.295, 17.782], [7.407, 7.061, 11.96], [4.244, 2.469, 19.884], [2.341, 7.475, 22.735], [1.345, -0.385, 16.518], [6.692, 3.464, 20.955], [9.48, 7.841, 13.032], [8.983, 7.558, 24.55], [5.003, 2.629, 21.759], [0.929, 0.479, 24.211], [2.11, 0.438, 22.548], [6.626, 7.892, 18.762], [4.034, 4.581, 21.703], [8.253, 0.738, 17.803], [3.158, 2.256, 22.701], [7.716, 0.295, 22.7], [-0.362, 9.459, 20.583], [0.789, 6.079, 18.612], [5.84, 3.63, 23.446], [5.013, 9.155, 21.59], [4.534, 3.076, 17.356], [8.795, 5.908, 22.664], [6.242, 6.621, 24.476], [4.966, 5.494, 23.524], [1.481, 3.907, 20.532], [8.909, 9.049, 22.41], [0.534, 2.43, 22.412], [1.01, 7.526, 24.365], [5.926, 0.854, 21.878], [5.458, 7.946, 17.096], [-0.345, 5.801, 24.125], [0.752, 5.69, 22.426], [1.18, 0.572, 20.706], [5.051, 6.039, 20.533], [2.137, 4.011, 17.088], [0.922, 3.905, 24.434], [5.16, 0.817, 18.921], [4.42, 7.798, 19.689], [8.928, 7.316, 14.764], [1.682, 0.162, 18.332], [8.896, 1.736, 16.202], [7.749, 4.118, 22.666], [6.814, 2.097, 18.699], [-0.029, 2.3, 20.323], [6.01, 0.852, 16.686], [0.069, 5.879, 20.449], [2.052, 4.051, 22.726], [-0.459, 2.263, 24.106], [2.637, 7.555, 16.962], [7.412, 7.417, 23.071], [8.925, 0.298, 24.393], [2.551, 7.246, 18.911], [9.21, 4.238, 20.602], [9.609, 7.56, 20.294], [6.408, 9.211, 23.069], [2.804, 3.547, 18.872], [8.945, 4.088, 24.446], [3.651, 5.407, 18.986], [4.426, 7.266, 22.288], [6.44, 5.74, 22.111], [1.369, 8.875, 19.198], [2.971, 5.641, 23.786], [3.337, 9.398, 22.973], [8.282, -0.748, 16.274], [8.159, 7.51, 17.663], [7.639, 3.853, 19.138], [2.009, 6.903, 20.876], [4.064, -0.088, 20.391], [-0.283, 9.148, 23.999], [9.822, 2.972, 11.06], [0.851, 7.951, 13.867], [5.805, 2.358, 12.656], [8.674, 4.302, 14.646], [4.424, 1.757, 14.961], [3.783, 5.434, 16.179], [3.901, 9.438, 15.723], [-0.117, 8.146, 16.778], [-0.63, -0.213, 18.633], [6.422, 3.162, 15.44], [9.257, 2.574, 18.703], [9.029, 0.667, 21.02], [1.285, 2.113, 18.683], [5.141, 6.117, 12.73], [7.11, 7.898, 15.719], [6.097, 9.245, 14.426], [7.638, 0.687, 14.464], [-0.151, 3.657, 16.304], [3.512, 7.275, 14.258], [7.924, 4.502, 17.137]]}, "run_times": ["melt and quench of 2 cells with the learned potential PET-MAD, 64 runs (164 atoms): 3,224 to 7,169 s each on 4 vCPUs (AMD EPYC, Intel Xeon).", "r²SCAN relaxation, 128 runs (164 atoms): 343 to 2,541 s each on 16 vCPUs (AMD EPYC, Intel Xeon).", "HSE06 single point, 4 runs (164 atoms): 760 to 2,092 s each on 16 vCPUs (AMD EPYC, Intel Xeon)."]}